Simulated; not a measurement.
{"material": "amorphous In₇₉Zn₂₁ oxide", "nominal_atomic_percent": {"In": 32.99, "O": 58.25, "Zn": 8.77}, "how_its_cells_were_made": "The learned potential PET-MAD-S 1.6 cooled 6 melts of about 102 atoms (starting temperature 3200 to 3900 K) at 71 to 85 K/ps, with its pressure corrected to DFT's, to 45% of their starting temperature, and then to 300 K in a few ps. VASP, in r²SCAN+rVV10 without spin, then relaxed each glass's atoms and volume at 0 K. Springs kept the hot anions from pairing. So fast a quench leaves more disorder than a real glass has, and the composition may really crystallise or unmix.", "cell": "Number 4 of 6. One cell's values scatter about the glass's.", "atoms_in_the_cell": {"In": 34, "O": 60, "Zn": 9}, "structure": {"method": "A learned potential's quench, last relaxed in r²SCAN+rVV10 by our DFT code.", "cubic_cell_side_angstrom": 11.072, "positions_angstrom": {"In": [[3.75, 10.53, 3.76], [9.03, 6.68, 10.06], [8.83, 6.28, 5.4], [3.02, 5.2, 0.36], [4.37, 0.06, 9.66], [1.09, 7.59, 6.0], [2.58, 2.43, 9.07], [3.38, 5.28, 7.51], [4.05, 2.49, 1.57], [5.78, 3.17, 7.54], [4.48, 8.61, 0.88], [7.17, 9.44, 9.42], [6.66, 6.44, 2.02], [0.09, 9.02, 8.99], [8.33, 2.6, 6.03], [6.58, 8.5, 4.27], [10.64, 1.13, 7.63], [8.88, 9.45, 6.59], [6.43, 1.94, 3.64], [0.99, 2.18, 2.83], [3.68, 8.13, 8.72], [2.06, 10.88, 0.78], [6.84, 10.84, 1.43], [9.91, 0.22, 0.31], [6.39, 6.6, 7.51], [6.95, 3.64, 0.72], [5.51, 10.9, 6.38], [10.76, 3.24, 0.04], [0.6, 4.23, 6.1], [0.37, 7.86, 0.88], [1.23, 5.23, 3.13], [9.08, 8.7, 2.66], [2.27, 10.49, 6.84], [3.46, 2.76, 5.24]], "O": [[10.23, 1.51, 9.62], [0.06, 8.57, 2.83], [10.82, 10.14, 7.31], [8.69, 2.63, 0.32], [2.19, 6.38, 4.67], [2.02, 9.4, 5.08], [7.33, 5.69, 0.09], [4.28, 7.06, 6.89], [7.23, 4.43, 2.69], [0.18, 7.21, 9.95], [3.03, 9.47, 2.1], [6.11, 1.79, 1.44], [9.01, 8.62, 8.94], [1.61, 3.9, 10.17], [1.62, 3.4, 4.47], [5.82, 7.77, 9.25], [1.64, 6.38, 1.43], [6.26, 1.77, 5.87], [4.57, 1.83, 8.53], [2.82, 1.03, 2.59], [1.83, 8.58, 7.78], [4.82, 9.23, 5.09], [5.44, 6.59, 3.89], [3.59, 0.69, 5.56], [3.21, 1.29, 10.88], [8.87, 10.75, 2.06], [8.15, 7.03, 3.49], [7.71, 2.8, 8.21], [7.52, 4.58, 5.7], [8.3, 5.99, 8.16], [4.68, 4.26, 6.05], [4.76, 3.15, 3.59], [9.31, 7.73, 0.8], [1.6, 0.85, 8.15], [10.79, 3.86, 2.14], [2.45, 3.82, 1.9], [4.18, 10.11, 7.85], [3.04, 6.18, 9.48], [0.48, 1.36, 0.95], [9.17, 0.72, 6.19], [8.48, 2.25, 3.9], [5.83, 11.03, 3.37], [8.38, 9.73, 4.48], [10.39, 5.06, 4.55], [10.15, 7.79, 5.97], [10.13, 4.8, 9.87], [8.0, 11.06, 10.52], [4.73, 6.59, 0.84], [4.86, 3.95, 0.2], [5.4, 4.99, 8.51], [2.41, 3.4, 7.16], [7.36, 7.73, 6.11], [5.67, 10.1, 10.9], [6.43, 8.66, 2.03], [1.19, 5.82, 7.29], [0.37, 9.84, 10.99], [3.16, 9.4, 10.4], [10.18, 3.2, 7.06], [7.11, 10.28, 7.53], [0.13, 0.66, 3.97]], "Zn": [[8.22, 1.72, 9.67], [5.57, 5.86, 10.24], [0.73, 9.98, 3.8], [9.04, 4.25, 8.37], [3.93, 7.26, 4.93], [0.89, 5.57, 9.23], [9.28, 0.42, 4.11], [9.13, 4.02, 3.16], [5.88, 4.77, 4.48]]}}, "density": {"method": "The volume that VASP's r²SCAN+rVV10 gave after the learned potential's quench.", "known_error": "It was 4% from the measured density (root mean square) in 45 oxide glasses and dense films.", "g_per_cm3": 6.67}, "thermal_conductivity": {"method": "Calculated by the harmonic theory of Allen and Feldman, in r²SCAN+rVV10 without spin, by our plane-wave PAW DFT code. That relaxed the cell's atoms again at its volume, to 0.003 eV/Å, and found its force constants by perturbation theory, at 500 eV and Γ. They were interpolated to 4×4×4 wavevectors, with the long-ranged forces of the Born charges. A mode's diffusivity sums its couplings to the others by the heat flux, and we gave that sum's delta function a Gaussian's standard deviation of 0.94 meV, which is four spacings of the lower half of the modes. The modes have Bose–Einstein statistics, and the structure is frozen at every temperature. Anharmonicity, the long free paths of sound waves, any electrons' heat and a film's interfaces are left out.", "known_error": "It usually reads low, and it failed its check on films. For about 55 bulk oxide glasses at room temperature, it gave a median 0.8 of the measured value, and 0.65 to 1.1 for eight in ten. About a quarter of those were measured as diffusivities, which we multiplied by our own heat capacities. For 19 oxide and nitride films the median was 0.8 too, but that range was 0.5 to 1.6, and it predicted the changes between one laboratory's films no better than assuming none. In–Zn and In–Ga–Zn oxides read 0.45 to 0.75, and no oxide of Hf or Zr could be checked. Other temperatures are nearly unchecked, and the cold values can be much lower still, as Si₃N₄'s was at 100 K.", "at_300_k_w_per_m_k": 0.813, "along_x_y_and_z_at_300_k_w_per_m_k": [0.814, 0.858, 0.767], "by_temperature_w_per_m_k": {"100 K": 0.46, "150 K": 0.603, "200 K": 0.702, "250 K": 0.768, "300 K": 0.813, "400 K": 0.867, "500 K": 0.895, "600 K": 0.911}}, "dielectric_response": {"method": "Perturbation theory in r²SCAN+rVV10 by our DFT code, on a shifted 2×2×2 mesh, with the ions' part from the harmonic modes at Γ. One soft mode can dominate that part in a cell.", "known_error": "These weren't themselves checked against measurements. In 356 oxide cells both constants were a median 2% above those of a method in VASP, whose static constant erred by about 25% against measured oxides. That one was 1.6 to 1.8 times too high for five of nine films with much La or Zr, and only 0.4 to 0.6 of the four highest measured constants, those of Nb₂O₅, SrTa₂O₆, LaLuO₃ and a bismuth borate.", "electronic_dielectric_constant": 4.56, "static_dielectric_constant": 13.7, "mean_born_charges_e": {"In": 3.24, "O": -2.16, "Zn": 2.15}}, "run_times": ["r²SCAN+rVV10 relaxation, perturbation theory with a field and Allen–Feldman sums in our DFT code (103 atoms): 836 s on 16 vCPUs (AMD EPYC)."]}